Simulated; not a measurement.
{"formula": "Mg3HfRh4", "space_group": "R-3m", "property": "optical response and colour of a metal", "method": {"name": "r²SCAN", "program": "dft", "known_error": "In our tests on 21 metals, its reflectance near 633 nm missed the measured one by 4 percentage points in the median, but by 19 to 28 in copper, TiN and AuAl₂, and in an earlier test by 38 in VN."}, "notes": ["The spectrum is that of independent particles, without local fields or spin–orbit coupling. The free electrons' damping isn't calculated, but taken as 0.1 eV. The transitions between bands are smeared by 0.1 eV, and their lifetimes, which would smooth peaks and dips, are left out.", "A reflectance is a flat surface's at normal incidence, and the colour is that of its mirror reflection in daylight. They and ε are means over polarisations. The film is free-standing and has that mean ε, and the sunlight is AM1.5G. The sphere is far smaller than the wavelength, and a value for a range is a mean over photon energy.", "The lowest plasmon is taken as the first energy at which ε₁ rises through zero with an ε₂ under 2, or under 5 if that zero is sharp. The strongest peak of energy loss can lie far higher. Over 8 eV ε₁ often grazes zero, so the plasmon can be many eV wide, and another zero could have counted. Its energy hasn't been tested against measurement."], "structure": {"cell": {"a": 4.434, "c": 21.607}, "sites": [["Mg", "3a", 0, 0, 0], ["Mg", "6c", 0, 0, 0.2531], ["Hf", "3b", 0, 0, 0.5], ["Rh", "6c", 0, 0, 0.1255], ["Rh", "6c", 0, 0, 0.3764]], "relaxed_in": "r²SCAN", "starting_structure": "a calculated one from the Alexandria database"}, "values": {"unscreened_plasma_energy_of_free_electrons_eV": 5.32, "least_unscreened_plasma_energy_over_polarisations_eV": 5.01, "polarisation_of_plasmon_and_onset": "none, as they are those of the mean ε", "lowest_plasmon_eV": 15.13, "interband_onset_eV": null, "reflectance_percent": {"450 nm": 49, "550 nm": 50, "633 nm": 59, "650 nm": 60}, "permittivity_at_633_nm": {"ε1": -6.4, "ε2": 16}, "interband_ε2": {"0.5 eV": 26, "0.75 eV": 45, "1 eV": 23, "1.25 eV": 18, "1.5 eV": 22, "2 eV": 15, "3 eV": 11, "5 eV": 9.4}, "plasmonic_quality_−ε1/ε2_at_633_nm": 0.39, "colour_CIELAB": {"L*": 77, "a*": 4, "b*": 3, "C*": 5}, "sunlight_absorbed_by_an_opaque_piece_percent": 40, "daylight_through_a_10_nm_film_percent": 30, "width_of_hyperbolic_range_eV": 0.0, "absorption_of_a_small_sphere_in_water_um2_per_um3": {"400 to 700 nm": 20, "700 to 1350 nm": 6.0}, "mean_interband_ε2_from_800_to_2500_nm": 27}, "ground_state": {"method": "r²SCAN", "program": "dft", "energy_above_hull_meV_per_atom": 0, "magnetic_order": "none"}, "notes_on_the_results": {"notes": ["The free electrons' plasma energy is 5.32 eV (5.5 across c and 5.0 along c). The mean ε₁ first rises through zero at 3.64 eV, but with an ε₂ of 8.0 that is too damped to count as a plasmon. The lowest zero that is sharp, or has little loss, is the plasmon at 15.13 eV.", "Up to 8 eV, the mean ε₂ of the transitions between bands has local peaks of 47 at 0.7 eV, 24 at 1.6 eV and 10 at 4.8 eV. It is already over 1 at 0.3 eV, the lowest energy that is looked at, so no onset is given. A clear window, in which it stays under 1 just above the plasmon, is looked for only where the plasmon lies under 5 eV.", "Between 0.5 and 5 eV, a small sphere of it in water absorbs with its most prominent peak at 3.64 eV, where its cross-section for each volume is 41 μm² per μm³ and ε is −0.12 + 7.5i for the polarisation that absorbs most. By 5 eV that cross-section has risen further, to 56. The sphere's plasmon needs ε₁ near −3.5 and a small ε₂.", "From 4.10 eV to 4.54 eV, ε₁ is negative for one polarisation and positive for another, and that is the widest of several such stretches. But to count as hyperbolic it has to be larger in size than ε₂ in both, and no such range is 0.05 eV wide. Within that stretch it comes nearest at 4.28 eV, where ε is 1.8 + 9.3i across c and −2.0 + 10i along c."]}, "run_times": {"this_property": ["r²SCAN single point with independent-particle optics (8 atoms, 500 k-points, 126 bands, k·p interpolation between the k-points): 72 s on 4 vCPUs (AMD EPYC)."]}}